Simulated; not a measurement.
{"series": "Exchange of hydroxide, oxide or water for L, with a charge of −1, and a proton, to give Ta(V) with 1 × L, at a net charge of 0", "what_changes": "the ligand L", "about": "These values are gathered from the members' own records, and the series may have further members that aren't given here. A pair of members is compared in the methods that have both. The methods disagree on it if two put it in opposite orders, each by more than any stated margin, and it's otherwise too close to tell if one is within that margin. Signs are counted likewise. A percentage is null where the mean size is within the margin. Agreement between methods doesn't show that they're right.", "quantities": [{"quantity": "log₁₀ K of exchange, with 12 outer waters", "methods_and_checks": ["Single points in def2-TZVPD and SMD water, with any CCSD(T) in a local approximation (DLPNO) and near its basis limit, on B3LYP-D4's structures and vibrations of the lowest forms that a learned potential proposed, at 25 °C. Any CCSD(T) has ωB97M-V's outer waters. All methods share their arrangements, which scatter by about 6 kJ/mol a solute, so small differences between members may be chance. We found too few measured constants of this sort to check it. As a rough guide, this is the check of our binding constants. Against 553 binding constants that were measured, or follow from measured constants, ωB97M-V's values with 12 outer waters were 2.5 powers of ten off on average (50% of their mean size), with a mean error of +1.8.", "The local approximation can err more for a metal's oxo ions than for other species. On seven such reactions it was within 0.04 eV of canonical CCSD(T) for four, and off by 1.0, 2.2 and 2.3 powers of ten for the rest, the last being for HMnO₄'s pKa with no outer waters, which it puts at −2.0 against the canonical −4.3 (about 50% off)."], "members": [{"member": "bromide, as Br⁻", "note": "[TaO(OH)₃(H₂O)₂] + Br⁻ + H⁺ ⇌ [TaBr(OH)₄(H₂O)] + H₂O.", "ωB97M-V": -3.8, "PBE0-D3(BJ)": -4.0, "r²SCAN-D4": -5.0}, {"member": "carbonate, as HCO₃⁻", "note": "[TaO(OH)₃(H₂O)₂] + HCO₃⁻ + H⁺ ⇌ [Ta(HCO₃)(OH)₄(H₂O)] + H₂O.", "ωB97M-V": 6.4, "PBE0-D3(BJ)": 5.9, "r²SCAN-D4": 5.2}, {"member": "chloride, as Cl⁻", "note": "[TaO(OH)₃(H₂O)₂] + Cl⁻ + H⁺ ⇌ [TaCl(OH)₄(H₂O)] + H₂O.", "ωB97M-V": 0.0, "r²SCAN-D4": -0.6}, {"member": "hypophosphite, as H₂PO₂⁻", "note": "[TaO(OH)₃(H₂O)₂] + H₂PO₂⁻ + H⁺ ⇌ [Ta(H₂PO₂)(OH)₄(H₂O)] + H₂O.", "ωB97M-V": 6.6, "r²SCAN-D4": 5.4}, {"member": "methanesulfonate, as CH₃O₃S⁻", "note": "[TaO(OH)₃(H₂O)₂] + CH₃O₃S⁻ + H⁺ ⇌ [Ta(CH₃O₃S)(OH)₄(H₂O)] + H₂O.", "ωB97M-V": 3.9, "PBE0-D3(BJ)": 3.5}, {"member": "nitrate, as NO₃⁻", "note": "[TaO(OH)₃(H₂O)₂] + NO₃⁻ + H⁺ ⇌ [Ta(NO₃)(OH)₄(H₂O)] + H₂O.", "ωB97M-V": 2.5, "PBE0-D3(BJ)": 2.5, "r²SCAN-D4": 2.6}, {"member": "pyrophosphate, as H₃P₂O₇⁻", "note": "[TaO(OH)₃(H₂O)₂] + H₃P₂O₇⁻ + H⁺ ⇌ [Ta(H₂P₂O₇)(OH)₃(H₂O)] + 2 H₂O. Its record lists a doubt.", "PBE0-D3(BJ)": 5.6, "r²SCAN-D4": 3.8}, {"member": "sulfamate, as H₂NSO₃⁻", "note": "[TaO(OH)₃(H₂O)₂] + H₂NSO₃⁻ + H⁺ ⇌ [Ta(H₂NSO₃)(OH)₄(H₂O)] + H₂O.", "ωB97M-V": 0.7, "r²SCAN-D4": -0.7}, {"member": "sulfate, as HSO₄⁻", "note": "[TaO(OH)₃(H₂O)₂] + HSO₄⁻ + H⁺ ⇌ [Ta(SO₄)(OH)₃(H₂O)₂] + H₂O.", "ωB97M-V": 3.9, "PBE0-D3(BJ)": 4.3, "r²SCAN-D4": 2.5}, {"member": "sulfite, as HSO₃⁻", "note": "[TaO(OH)₃(H₂O)₂] + HSO₃⁻ + H⁺ ⇌ [Ta(SO₃)(OH)₃(H₂O)] + 2 H₂O.", "ωB97M-V": 5.7, "PBE0-D3(BJ)": 6.6, "r²SCAN-D4": 4.8}, {"member": "thiocyanate, as NCS⁻", "note": "[TaO(OH)₃(H₂O)₂] + NCS⁻ + H⁺ ⇌ [Ta(NCS)(OH)₄(H₂O)] + H₂O.", "ωB97M-V": 6.1, "PBE0-D3(BJ)": 6.5, "r²SCAN-D4": 6.1}, {"member": "trifluoroacetate, as C₂F₃O₂⁻", "note": "[TaO(OH)₃(H₂O)₂] + C₂F₃O₂⁻ + H⁺ ⇌ [Ta(C₂F₃O₂)(OH)₄(H₂O)] + H₂O.", "ωB97M-V": 4.0, "PBE0-D3(BJ)": 4.4, "r²SCAN-D4": 3.1}]}, {"quantity": "log₁₀ K of exchange, with no outer waters", "methods_and_checks": ["Single points in def2-TZVPD and SMD water, with any CCSD(T) in a local approximation (DLPNO) and near its basis limit, on B3LYP-D4's structures and vibrations of the lowest forms that a learned potential proposed, at 25 °C. Each species' form was chosen by ωB97M-V, allowing for outer waters, and so needn't be its lowest without them, or in another method. We found too few measured constants of this sort to check it. As a rough guide, this is the check of our binding constants. Against 553 binding constants that were measured, or follow from measured constants, ωB97M-V's values with no outer waters were 9.3 powers of ten off on average (185% of their mean size), with a mean error of +9.3.", "The local approximation can err more for a metal's oxo ions than for other species. On seven such reactions it was within 0.04 eV of canonical CCSD(T) for four, and off by 1.0, 2.2 and 2.3 powers of ten for the rest, the last being for HMnO₄'s pKa with no outer waters, which it puts at −2.0 against the canonical −4.3 (about 50% off)."], "members": [{"member": "bromide, as Br⁻", "note": "[TaO(OH)₃(H₂O)₂] + Br⁻ + H⁺ ⇌ [TaBr(OH)₄(H₂O)] + H₂O.", "ωB97M-V": 3.5, "r²SCAN-D4": 5.4, "LC-ωPBE-D3(BJ)": 7.3}, {"member": "carbonate, as HCO₃⁻", "note": "[TaO(OH)₃(H₂O)₂] + HCO₃⁻ + H⁺ ⇌ [Ta(HCO₃)(OH)₄(H₂O)] + H₂O.", "ωB97M-V": 6.6, "PBE0-D3(BJ)": 9.4, "r²SCAN-D4": 8.8, "LC-ωPBE-D3(BJ)": 9.8}, {"member": "chloride, as Cl⁻", "note": "[TaO(OH)₃(H₂O)₂] + Cl⁻ + H⁺ ⇌ [TaCl(OH)₄(H₂O)] + H₂O.", "ωB97M-V": 7.3, "PBE0-D3(BJ)": 10.5, "r²SCAN-D4": 9.4, "LC-ωPBE-D3(BJ)": 11.0}, {"member": "hypophosphite, as H₂PO₂⁻", "note": "[TaO(OH)₃(H₂O)₂] + H₂PO₂⁻ + H⁺ ⇌ [Ta(H₂PO₂)(OH)₄(H₂O)] + H₂O.", "ωB97M-V": 9.8, "PBE0-D3(BJ)": 12.5, "r²SCAN-D4": 11.4, "LC-ωPBE-D3(BJ)": 13.3}, {"member": "methanesulfonate, as CH₃O₃S⁻", "note": "[TaO(OH)₃(H₂O)₂] + CH₃O₃S⁻ + H⁺ ⇌ [Ta(CH₃O₃S)(OH)₄(H₂O)] + H₂O.", "ωB97M-V": 3.5, "PBE0-D3(BJ)": 6.2, "r²SCAN-D4": 5.2, "LC-ωPBE-D3(BJ)": 6.7}, {"member": "nitrate, as NO₃⁻", "note": "[TaO(OH)₃(H₂O)₂] + NO₃⁻ + H⁺ ⇌ [Ta(NO₃)(OH)₄(H₂O)] + H₂O.", "ωB97M-V": 2.0, "PBE0-D3(BJ)": 4.4, "r²SCAN-D4": 4.4, "LC-ωPBE-D3(BJ)": 4.5}, {"member": "pyrophosphate, as H₃P₂O₇⁻", "note": "[TaO(OH)₃(H₂O)₂] + H₃P₂O₇⁻ + H⁺ ⇌ [Ta(H₂P₂O₇)(OH)₃(H₂O)] + 2 H₂O. Its record lists a doubt.", "ωB97M-V": 14.6, "PBE0-D3(BJ)": 17.5, "r²SCAN-D4": 15.6, "LC-ωPBE-D3(BJ)": 19.0}, {"member": "sulfamate, as H₂NSO₃⁻", "note": "[TaO(OH)₃(H₂O)₂] + H₂NSO₃⁻ + H⁺ ⇌ [Ta(H₂NSO₃)(OH)₄(H₂O)] + H₂O.", "PBE0-D3(BJ)": 5.2, "r²SCAN-D4": 4.4, "LC-ωPBE-D3(BJ)": 5.7}, {"member": "sulfate, as HSO₄⁻", "note": "[TaO(OH)₃(H₂O)₂] + HSO₄⁻ + H⁺ ⇌ [Ta(SO₄)(OH)₃(H₂O)₂] + H₂O.", "ωB97M-V": 5.7, "PBE0-D3(BJ)": 8.9, "r²SCAN-D4": 7.8, "LC-ωPBE-D3(BJ)": 9.3}, {"member": "sulfite, as HSO₃⁻", "note": "[TaO(OH)₃(H₂O)₂] + HSO₃⁻ + H⁺ ⇌ [Ta(SO₃)(OH)₃(H₂O)] + 2 H₂O.", "ωB97M-V": 8.2, "PBE0-D3(BJ)": 10.6, "r²SCAN-D4": 8.9, "LC-ωPBE-D3(BJ)": 11.9, "CCSD(T)": 7.8}, {"member": "thiocyanate, as NCS⁻", "note": "[TaO(OH)₃(H₂O)₂] + NCS⁻ + H⁺ ⇌ [Ta(NCS)(OH)₄(H₂O)] + H₂O.", "ωB97M-V": 6.2, "PBE0-D3(BJ)": 10.4, "r²SCAN-D4": 9.5, "LC-ωPBE-D3(BJ)": 10.0}, {"member": "trifluoroacetate, as C₂F₃O₂⁻", "note": "[TaO(OH)₃(H₂O)₂] + C₂F₃O₂⁻ + H⁺ ⇌ [Ta(C₂F₃O₂)(OH)₄(H₂O)] + H₂O.", "ωB97M-V": 4.7, "PBE0-D3(BJ)": 7.3, "r²SCAN-D4": 6.6}]}, {"quantity": "the product's shortest bond from the centre to that ligand, in Å", "methods_and_checks": ["B3LYP-D4 in C-PCM water, with no outer waters. Each species' form was chosen by ωB97M-V, allowing for outer waters, and so needn't be its lowest without them, or in another method."], "members": [{"member": "bromide, as Br⁻", "note": "In [TaBr(OH)₄(H₂O)].", "B3LYP-D4": 2.742}, {"member": "carbonate, as HCO₃⁻", "note": "In [Ta(HCO₃)(OH)₄(H₂O)].", "B3LYP-D4": 2.049}, {"member": "chloride, as Cl⁻", "note": "In [TaCl(OH)₄(H₂O)].", "B3LYP-D4": 2.531}, {"member": "hypophosphite, as H₂PO₂⁻", "note": "In [Ta(H₂PO₂)(OH)₄(H₂O)].", "B3LYP-D4": 2.087}, {"member": "methanesulfonate, as CH₃O₃S⁻", "note": "In [Ta(CH₃O₃S)(OH)₄(H₂O)].", "B3LYP-D4": 2.164}, {"member": "nitrate, as NO₃⁻", "note": "In [Ta(NO₃)(OH)₄(H₂O)].", "B3LYP-D4": 2.285}, {"member": "pyrophosphate, as H₃P₂O₇⁻", "note": "In [Ta(H₂P₂O₇)(OH)₃(H₂O)].", "B3LYP-D4": 2.066}, {"member": "sulfamate, as H₂NSO₃⁻", "note": "In [Ta(H₂NSO₃)(OH)₄(H₂O)].", "B3LYP-D4": 2.228}, {"member": "sulfate, as HSO₄⁻", "note": "In [Ta(SO₄)(OH)₃(H₂O)₂].", "B3LYP-D4": 2.008}, {"member": "sulfite, as HSO₃⁻", "note": "In [Ta(SO₃)(OH)₃(H₂O)].", "B3LYP-D4": 2.052}, {"member": "thiocyanate, as NCS⁻", "note": "In [Ta(NCS)(OH)₄(H₂O)].", "B3LYP-D4": 2.156}, {"member": "trifluoroacetate, as C₂F₃O₂⁻", "note": "In [Ta(C₂F₃O₂)(OH)₄(H₂O)].", "B3LYP-D4": 2.198}]}]}